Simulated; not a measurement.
{"formula": "Sr2SnIrO6", "space_group": "P2_1/c", "property": "orbital make-up of the electronic states", "method": {"name": "r²SCAN, with Löwdin's projections of the states", "program": "our DFT code", "known_error": "In our tests on 61 crystals, our DFT code and VASP agreed within 0.05 eV on a centre and 1 point on a share nine times in ten, but another choice of orbitals often changes a share by 10 to 60% of itself, and typically moves a centre by 0.1 eV, or by 0.3 for an early metal's d and 0.7 for a metal's p."}, "notes": ["Our DFT code projects the states on free atoms' orbitals, made orthogonal by Löwdin's method, and our own script averages over energy, so counts and shares are approximate.", "A shell's centre is the mean energy of the middle 80% of its filled states, over all its element's atoms, and its marks are the means around their 10% and 90% points. Its count includes its share of the bonds, so a formally empty shell has one too.", "What a shell has below the lowest energy that is counted, as in the 2s bands of N, O and F, is left out, so its count can be short.", "Energies are from the valence-band top, and states are counted down to −12 eV, or −17 for Sn 5s. A shell may have gaps between its marks, so its centre is a mean and needn't be a level. Weight in a distant band can pull a mark far out, and the centre too.", "The shares of the highest filled and the lowest empty state are means over any states that are degenerate with them. Those within 0.3 eV can differ, since a flatter band nearby can outweigh that state.", "The rest of the states lies in shells that aren't named, such as most elements' outer s, or in no orbital, as between the atoms. Most metals' empty p shells aren't projected on, so their neighbours' counts and shares take in part of that weight.", "The empty d shell of Sr is projected on for the shares, and not for the counts.", "The d shell of Sr is wide enough to take in part of the neighbours' states, so its weight in the filled states can be too high.", "These states are calculated without spin–orbit coupling, which would split Ir 5d and Sn 5p, and could mix or swap the make-up of the band edges.", "The remaining notes are on the crystal's structure and ground state.", "The ground state's band edges weren't searched for again with spin–orbit coupling, so its gap with that may be too wide. The ground state's two gaps alone don't show whether spin–orbit coupling has inverted the bands.", "With spin–orbit coupling a gap in r²SCAN is usually too narrow, unless the bands are inverted, so it needn't be nearer the real one than the gap without.", "The magnetic orders were compared without spin–orbit coupling, which is strong on Ir, and can change which is lowest.", "r²SCAN can choose the wrong magnetic order, or give one to a crystal that really has none."], "caution": "The crystal's structure or ground state is in some doubt; see the notes after the results.", "structure": {"cell": {"a": 5.648, "b": 5.691, "c": 9.754, "beta": 125.1}, "sites": [["Sr", "4e", 0.2568, 0.0312, 0.7506], ["Sn", "2a", 0, 0, 0], ["Ir", "2d", 0.5, 0, 0.5], ["O", "4e", 0.1877, 0.016, 0.2542], ["O", "4e", 0.2493, 0.7089, 0.033], ["O", "4e", 0.3231, 0.2111, 0.036]], "relaxed_in": "r²SCAN", "starting_structure": "a calculated one from the Alexandria database"}, "values": {"filled_shells": {"Sn 5s": {"electrons_per_atom": 0.6, "centre_eV": -8.35, "lower_mark_eV": -9.0, "upper_mark_eV": -3.9}, "Sn 5p": {"electrons_per_atom": 0.9, "centre_eV": -5.68, "lower_mark_eV": -7.1, "upper_mark_eV": -2.6}, "Ir 5d": {"electrons_per_atom": 6.7, "centre_eV": -3.36, "lower_mark_eV": -6.6, "upper_mark_eV": -0.2}, "O 2p": {"electrons_per_atom": 5.1, "centre_eV": -3.72, "lower_mark_eV": -6.6, "upper_mark_eV": -1.8}}, "shares_within_0.3_eV_of_the_valence_band_top_percent": {"Ir 5d": 57, "O 2p": 38, "Sr 4d": 2, "Sn 5s": 1, "Sn 5p": 1, "the rest": 2}, "shares_within_0.3_eV_of_the_conduction_band_bottom_percent": {"Ir 5d": 60, "O 2p": 36, "Sr 4d": 2, "Sn 5p": 1, "the rest": 2}, "shares_of_the_highest_filled_state_percent": {"Ir 5d": 54, "O 2p": 40, "Sn 5s": 2, "Sr 4d": 1, "the rest": 2}, "shares_of_the_lowest_empty_state_percent": {"Ir 5d": 61, "O 2p": 33, "Sr 4d": 2, "Sn 5s": 2, "the rest": 3}}, "ground_state": {"method": "r²SCAN", "program": "our DFT code", "energy_above_hull_meV_per_atom": 56, "magnetic_order": "antiferromagnetic"}, "notes_on_the_results": {"notes": ["The remaining notes are on the crystal's structure and ground state.", "Without a U, the gap in r²SCAN of a compound with moments on an open d shell can be several times too narrow."]}, "run_times": {"this_property": ["Our DFT code, r²SCAN single point with density of states, 2 runs (40 atoms, 80 k-points, 360-point k-mesh for the density of states, spin-polarised): 2.9 to 3.1 min each on 16 vCPUs (AMD EPYC).", "Of these, the runs added for the analysis of the shells (methods run: r²SCAN) used 47 vCPU-minutes.", "Of these, the runs added for the analysis of the band edges (methods run: r²SCAN) used 49 vCPU-minutes.", "A calculation may also rest on runs that weren't added for it."]}}